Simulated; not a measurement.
{"formula": "HfTaCr", "space_group": "Imma", "property": "relaxed structure and formation energy", "method": {"name": "r²SCAN", "program": "dft", "known_error": "On magnetic metals in our tests, it missed measured formation enthalpies by 0.08 eV per atom and volumes by 2% on average. Its competing phases and elements may have used any of our builds. Put on one zero, their energies agreed within 0.13 meV per atom in nine of ten, but about one magnetic run in fifty ended in another state."}, "notes": ["A learned potential took the relaxation's first steps, and DFT finished it. No distortion of lower symmetry was looked for, except any that an order of spins or orbitals brings, so the crystal may be unstable against one.", "The values with spin–orbit coupling rest on a further run, with no atom moved and the spins started along c. All the others leave it out.", "The hull is built from a list of measured and predicted phases of these elements, in the same method. Most of those were relaxed by a learned potential and then loosely by DFT, which in a few left the potential's cell as it was.", "In our tests the cohesive energies of 22 transition metals missed by 0.4 eV per atom on average, and a compound carries its elements' errors in proportion.", "The states at the Fermi level are averaged over about 0.1 eV.", "Our list of phases has no other structure of this formula, so none was compared.", "r²SCAN puts the magnetic metals Cr, Fe and Co too low in energy beside many of their compounds, so one that has been made can seem unstable, most of all where that element is among its competing phases. In our tests, the formation energies of CoSb, Co₂P, Zr₂Co, HfCo₂, FeGe, FeSi and Cr₃Si lay about 0.1 to 0.2 eV per atom above measured ones, but those of Pt's alloys with Cr or Fe (CrPt₃, FePt, FePt₃ and Fe₃Pt) lay about as far below.", "r²SCAN can give a metal moments that are too large, or that the real one lacks, and can choose the wrong order."], "structure": {"cell": {"a": 5.233, "b": 5.535, "c": 7.397}, "sites": [["Hf", "4e", 0, 0.25, 0.6243], ["Ta", "4a", 0, 0, 0], ["Cr", "4c", 0.25, 0.25, 0.25]], "relaxed_in": "r²SCAN", "before_relaxation": {"source": "a guess, made by putting other elements into a structure that a learned potential had relaxed, and scaling its cell", "space_group": "Imma", "cell": {"a": 5.264, "b": 5.308, "c": 7.428}, "sites": [["Hf", "4e", 0, 0.25, 0.625], ["Ta", "4a", 0, 0, 0], ["Cr", "4c", 0.25, 0.25, 0.25]]}}, "values": {"formation_energy_eV_per_atom": 0.062, "energy_above_hull_meV_per_atom": 65, "cohesive_energy_eV_per_atom": 5.87, "band_gap_eV": 0.0, "states_at_fermi_level_per_eV_per_atom": 1.09, "unenhanced_sommerfeld_coefficient_mJ_per_K2_per_mol_of_atoms": 2.56, "density_g_per_cm3": 12.75, "volume_Å3_per_atom": 17.85, "magnetic_order": "antiferromagnetic", "kind_of_order_is_decided_in_this_method": true, "net_moment_μB_per_formula_unit": 0.0, "formation_energy_with_spin_orbit_eV_per_atom": 0.055, "band_gap_with_spin_orbit_eV": 0.0, "states_at_fermi_level_with_spin_orbit_per_eV_per_atom": 1.09, "dimensions_of_bonding": 3, "is_polar": false, "nearest_neighbours_Å": {"Cr–Cr": 2.62, "Ta–Cr": 2.65, "Hf–Cr": 3.06}, "neighbours": {"Hf": "6 Cr (2 at 3.06 and 4 at 3.20 Å), 6 Ta at 3.10 Å and 4 Hf (2 at 3.21 and 2 at 3.32 Å)", "Ta": "4 Cr at 2.65 Å, 2 Ta at 2.77 Å and 6 Hf at 3.10 Å [icosahedron]", "Cr": "2 Cr at 2.62 Å, 4 Ta at 2.65 Å and 6 Hf (2 at 3.06 and 4 at 3.20 Å) [icosahedron]"}, "lowest_mixture_of_other_formulas": [{"formula": "Ta", "space_group": "P-42_1m", "share_of_atoms": 0.333, "formation_energy_eV_per_atom": -0.01, "lies_below_the_elements_reference": true, "structure_is_from": "the Materials Project"}, {"formula": "Cr", "share_of_atoms": 0.333}, {"formula": "Hf", "share_of_atoms": 0.333}], "energy_above_that_mixture_meV_per_atom": 65}, "notes_on_the_results": {"notes": ["The formation energy is relative to hcp Hf, bcc Ta and antiferromagnetic bcc Cr."]}, "run_times": {"relaxation_and_ground_state": ["The learned potential PET-OMat, first guess at the structure, which DFT may not use (6 atoms): 11 s on 4 vCPUs (AMD EPYC).", "r²SCAN single point, 10 runs (6 atoms): from 10 s (75 k-points, spin-polarised) to 29 s (8×8×8 k-mesh, spin-polarised, light settings) on 4 vCPUs (AMD EPYC), summing to 3.5 min.", "r²SCAN single point, 23 runs (spin-polarised): from 10 s (6 atoms, 8×8×8 k-mesh, light settings) to 1.7 min (24 atoms, 256 k-points) on 16 vCPUs (AMD EPYC), summing to 13 min.", "r²SCAN relaxation (6 atoms, 7×7×7 k-mesh, 6 steps): 24 s on 4 vCPUs (AMD EPYC).", "r²SCAN relaxation, 9 runs: from 13 s (6 atoms, 10×10×10 k-mesh, 4 steps) to 2.1 min (24 atoms, 98 k-points, spin-polarised, 7 steps) on 16 vCPUs (AMD EPYC), summing to 5.0 min.", "r²SCAN single point (6 atoms, 384 k-points, spin-polarised, light settings): 37 s on 4 vCPUs (AMD EPYC).", "r²SCAN single point with band energies (6 atoms, 1,024 k-points, bands at 552 k-points, spin-polarised): 27 s on 16 vCPUs (AMD EPYC).", "r²SCAN single point with density of states (6 atoms, 192 k-points, 1,536-point k-mesh for the density of states, spin-polarised): 18 s on 16 vCPUs (AMD EPYC).", "r²SCAN+SOC single point with density of states (6 atoms, 192 k-points, 1,536-point k-mesh for the density of states): 45 s on 16 vCPUs (AMD EPYC).", "Together these used 5.4 vCPU-hours."]}}